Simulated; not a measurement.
{"formula": "HoIn3", "space_group": "Pm-3m", "property": "relaxed structure and formation energy", "method": {"name": "r²SCAN", "program": "our DFT code", "known_error": "On compounds of trivalent lanthanides with 4f in the core in our tests, it missed measured volumes by 1.5% and five formation enthalpies by 0.1 eV per atom on average. Its competing phases and elements may have used one too. Put on one zero, their energies agreed within 0.13 meV per atom in nine of ten, but about one magnetic run in fifty ended in another state."}, "notes": ["A learned potential took the relaxation's first steps, and DFT finished it. No distortion of lower symmetry was looked for, except any that an order of spins or orbitals brings, so the crystal may be unstable against one.", "The hull is built from a list of measured and predicted phases of these elements, in the same method. Most of those were relaxed by a learned potential and then loosely by DFT, which in a few left the potential's cell as it was.", "The states at the Fermi level are averaged over about 0.1 eV.", "Ho is calculated as trivalent, with its 4f electrons held in the core, so their moment and levels are left out. Its PAW file is pslibrary's, regenerated with an added f projector that was set by agreement with VASP.", "Holding 4f in the core leaves false steps in formation energy from one lanthanide to the next. The energy above the hull mostly cancels these steps. A frozen 4f shell overstates the lanthanides' contraction. In our r²SCAN tests against measured cells, insulators' volumes were typically 2% too large with Pr or Nd and 1 to 2% too small with Dy to Tm, against 0.5% too large with Y, La or Lu."], "caution": "Some of these results are doubtful; see the notes after them.", "structure": {"cell": {"a": 4.589}, "sites": [["Ho", "1a", 0, 0, 0], ["In", "3c", 0, 0.5, 0.5]], "relaxed_in": "r²SCAN", "before_relaxation": {"source": "a measured one from the Crystallography Open Database", "space_group": "Pm-3m", "cell": {"a": 4.57}, "sites": [["Ho", "1a", 0, 0, 0], ["In", "3c", 0, 0.5, 0.5]]}}, "values": {"formation_energy_eV_per_atom": -0.516, "energy_above_hull_meV_per_atom": 0, "band_gap_eV": 0.0, "states_at_fermi_level_per_eV_per_atom": 0.47, "unenhanced_sommerfeld_coefficient_mJ_per_K2_per_mol_of_atoms": 1.1, "density_g_per_cm3": 8.75, "volume_Å3_per_atom": 24.16, "magnetic_order_without_4f_moments": "none", "dimensions_of_bonding": 3, "is_polar": false, "nearest_neighbours_Å": {"Ho–In": 3.24}, "neighbours": {"Ho": "12 In at 3.24 Å [cuboctahedron]", "In": "4 Ho at 3.24 Å and 8 In at 3.24 Å [cuboctahedron]"}, "lowest_mixture_of_other_formulas": [{"formula": "HoIn5", "space_group": "C2/m", "share_of_atoms": 0.5, "formation_energy_eV_per_atom": -0.311, "structure_is_from": "Alexandria"}, {"formula": "HoIn2", "space_group": "Cmmm", "share_of_atoms": 0.5, "formation_energy_eV_per_atom": -0.561, "structure_is_by_analogy": true}], "energy_above_that_mixture_meV_per_atom": -80}, "measured": ["Measured at an unlisted temperature: a = 4.570 Å (Moriarty et al., Acta Crystallographica 19, 285, 1965; COD 2310947). The relaxed volume is 1.2% larger.", "The measured magnetic order is antiferromagnetic, by neutron diffraction, on a powder (Nereson and Arnold, The Journal of Chemical Physics, 1970). The calculation holds the 4f electrons of Ho in the core, and so leaves out their moments.", "A real order can be non-collinear, or repeat over a longer distance than any of the few arrangements that are calculated.", "Measured: volume 23.91 Å³/atom (diffraction).", "Measured: volume 23.86 Å³/atom (diffraction)."], "notes_on_the_results": {"notes": ["The formation energy is relative to hcp Ho (taken without spin, though weak 5d moments would lower it by about 20 meV per atom) and tetragonal In.", "Learned potentials relaxed some other structures of this formula and put them higher, and DFT didn't calculate them, so one may still be lower. The nearest are in space groups P6_3/mmc and R-3m, and are estimated to lie about 20 and 25 meV per atom higher.", "The relaxed crystal is itself among the listed phases, one from the Materials Project, and the Materials Project or the COD lists a sample in its space group.", "No lower state came from starting with parallel or opposed spins."]}, "run_times": {"relaxation_and_ground_state": ["Our DFT code, r²SCAN single point, 8 runs: from 5 s (4 atoms, 5×5×5 k-mesh, spin-polarised) to 11 s (8 atoms, 250 k-points, spin-polarised, light settings) on 4 vCPUs (AMD EPYC), summing to 56 s.", "Our DFT code, r²SCAN relaxation, 2 runs (4 atoms, 5 steps): 7 s (500 k-points) and 12 s (2,000 k-points) on 4 vCPUs (AMD EPYC).", "Our DFT code, r²SCAN single point with band energies (4 atoms, 500 k-points, bands at 91 k-points): 6 s on 4 vCPUs (AMD EPYC).", "Together these used 5.4 vCPU-minutes."]}}